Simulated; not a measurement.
{"material": "amorphous SiO₂/largely crystalline HfO₂ with an oxide layer of 75% P and 25% Ba", "family": "dipole layers between amorphous silica and largely crystalline hafnia", "design": {"dopant": "P", "codopant": "Ba", "share": 25}, "added_cations_1e14_per_cm2": {"Ba": 1.81, "P": 5.44}, "method": "Learned potentials made this structure. NEP89 quenched the two films, and PET-MAD relaxed them, and then, with every mass set to 25 u, melted the middle of the stack at 5000 K, held it at 3200 K for 4.5 ps, cooled it to 1400 K in 9 ps and then to 100 K, and relaxed it. r²SCAN at 500 eV (PAW, Γ point, dipole correction) then relaxed it for up to 12 steps, towards 0.12 eV/Å. Atoms tagged 0 stayed where the potentials put them, and those tagged 2 moved as one body. The undoped stacks' and crystalline oxides' values were calculated beforehand in the DFT code, with the same PAW files. A threshold shift is the vacuum step of a blank, which is the same stack with a layer of HfO₂, less this stack's. In trials with P alone, no chain of bonds joined the silica to the hafnia in 3 of 16 cells. The shift of such a cell is that of two separate faces with the oxide between them, and not of a bonded gate stack.", "check_against_measurements": "This method missed its check: for six elements, differences between mean shifts were 0.32 V off, where 0.25 was allowed and predicting no change gives 0.44. That supports a large change's direction, and not its size. The other quantities are unchecked. No measured shift was compared for Ba. No measured shift was compared for P.", "limits": "There is no silicon channel, gate metal or fixed charge, and the layer was put at the interface by hand. The potentials have no explicit long-range electrostatics. PET-MAD's energies favour large dipoles more than r²SCAN's do, so it probably exaggerates differences between layers. The slab's free faces can set its gap. The melt's height is fixed by an assumed volume for each oxide, which the added thickness mostly repeats.", "note": "This is one small glass. Its step scatters from glass to glass by 0.6 to 1.2 V, depending on the layer, so only the mean of many is a prediction. A state's shares are as the DFT code divides it among the atoms, and another division would give other shares.", "zero_of_the_shifts": "The blank only adds HfO₂ to HfO₂, which should shift nothing, yet its vacuum step lies 0.26 ± 0.05 V from that of the stack with no layer, for an unknown cause. So the zero of these shifts is unsure by about that much, and those from the blank were mostly more negative than the measured ones.", "threshold_shift_of_all_cells_V": {"mean": -0.817, "standard_error": 0.097, "cells": 127, "mean_from_the_stack_with_no_layer": -0.553}, "r2SCAN": {"vacuum_step_hafnia_less_silica_eV": -0.712, "slab_gap_eV": 4.324, "highest_filled_state_shares": {"O": 0.96, "Si": 0.0, "Hf": 0.04, "P": 0.0, "Ba": 0.0}, "lowest_empty_state_shares": {"O": 0.39, "Si": 0.0, "Hf": 0.61, "P": 0.0, "Ba": 0.0}, "threshold_shift_V": -0.948, "largest_force_left_eV_per_angstrom": 0.095, "dopants": {"Ba": {"effective_coordination_number": 5.02, "oxygen_bond_angstrom": 2.705, "share_of_its_oxygens_on_Si": 0.0, "share_of_its_oxygens_on_Hf": 0.6}, "P": {"effective_coordination_number": 3.9, "oxygen_bond_angstrom": 1.539, "share_of_its_oxygens_on_Si": 0.25, "share_of_its_oxygens_on_Hf": 0.5}}, "Si_O_Si_bridges": 44, "oxygens_on_one_Si": 8, "O_O_bonds": 0}, "structure_from_the_learned_potentials": {"cell_angstrom": [10.5, 10.5, 30.0], "elements": "O O O O O O Si O O O O Si O Si O O O O O O Si Si O O O Si O O Si Si O O Si O O O Si Si O O O Si O Si O Si O O O O O Si Si Si O O Si Si O Si O Si O Si O O O Si O O O Si O Hf Hf O O Hf O Hf Hf O O Hf O O Hf O O O O O Hf Hf Hf O O O O O O Hf O Hf O O O Hf O Hf O Hf Hf Hf O O Hf O O O O O O Hf O O O O O O O O Hf O O O Hf Hf O O Hf Hf O O O O P P O O P O O O Ba O O P O O O Ba O O P O O P O", "tags": "0111001010010010101010111001010000101100101101000110011100100100110111011222112211222222211111112221222212221112211111212111122211211221212221111111111111111111111111111", "positions_angstrom": [[5.513, 0.102, 5.432], [9.909, 0.598, 9.783], [9.36, 5.093, 14.534], [6.219, 7.166, 10.227], [1.048, 9.253, 6.195], [4.401, 6.578, 8.32], [4.33, 3.494, 9.56], [0.268, 1.223, 5.391], [5.0, 0.68, 12.445], [9.171, 1.807, 7.377], [7.974, 6.078, 5.263], [4.118, 2.04, 12.208], [6.774, 4.021, 6.241], [9.333, 6.546, 8.004], [7.457, 1.134, 12.146], [2.059, 8.61, 8.509], [9.9, 8.901, 11.2], [5.366, 3.629, 8.323], [9.361, 6.791, 9.606], [2.837, 3.448, 8.882], [5.089, 7.718, 9.238], [8.251, 4.642, 6.041], [4.8, 4.696, 10.574], [8.148, 7.111, 11.985], [8.427, 2.732, 13.78], [6.03, 10.327, 8.446], [4.247, 4.987, 6.278], [6.317, 0.115, 10.024], [10.263, 1.562, 8.529], [2.458, 8.677, 10.043], [8.074, 7.434, 7.45], [4.642, 2.486, 6.024], [9.298, 1.867, 5.757], [9.106, 3.44, 5.319], [0.282, 0.754, 12.3], [2.879, 0.58, 5.931], [6.274, 0.051, 11.656], [9.801, 3.546, 14.374], [4.71, 0.629, 7.905], [7.489, 8.835, 5.336], [2.708, 1.675, 12.927], [4.408, 0.924, 6.315], [1.95, 7.388, 10.861], [1.202, 2.1, 12.446], [7.22, 0.104, 7.392], [5.494, 4.56, 12.041], [5.75, 8.758, 8.209], [9.016, 5.047, 7.43], [2.831, 7.26, 6.375], [1.543, 2.736, 11.02], [1.751, 9.977, 10.659], [1.318, 0.357, 6.311], [1.547, 7.996, 7.102], [1.444, 3.615, 9.702], [1.245, 5.196, 10.067], [0.532, 3.195, 13.401], [7.268, 7.373, 6.016], [4.265, 6.544, 6.698], [6.366, 8.98, 12.145], [5.257, 3.793, 6.71], [1.049, 0.831, 7.848], [6.575, 7.37, 11.79], [5.643, 7.14, 6.056], [7.098, 10.354, 5.78], [4.307, 2.216, 10.585], [4.061, 8.598, 10.16], [0.276, 7.023, 7.384], [0.18, 10.312, 10.981], [5.818, 6.094, 12.541], [0.201, 3.083, 8.873], [8.124, 0.929, 5.119], [9.482, 7.33, 11.124], [4.041, 4.126, 19.007], [0.398, 1.898, 24.451], [0.398, 7.152, 24.449], [5.651, 3.051, 24.872], [0.461, 4.571, 19.194], [0.821, 3.954, 17.253], [9.152, 8.302, 24.873], [9.149, 9.738, 23.345], [0.451, 1.162, 20.897], [9.186, 10.172, 21.025], [2.143, 8.3, 24.875], [7.398, 7.154, 24.454], [7.398, 0.648, 22.864], [3.898, 0.648, 22.862], [2.148, 4.487, 23.352], [5.649, 8.302, 24.881], [9.149, 5.86, 24.822], [5.676, 4.654, 21.309], [7.721, 2.322, 18.944], [2.472, 6.85, 20.227], [5.745, 8.748, 19.613], [2.004, 8.648, 19.607], [7.408, 1.186, 20.598], [7.201, 10.199, 19.168], [7.402, 3.374, 23.057], [3.898, 5.9, 22.867], [0.401, 5.891, 22.869], [9.162, 2.864, 11.336], [0.4, 3.365, 23.06], [3.898, 7.15, 24.453], [5.645, 0.61, 24.819], [2.147, 9.735, 23.344], [2.208, 1.935, 20.908], [0.398, 8.615, 23.051], [2.151, 5.858, 24.823], [5.65, 4.491, 23.348], [0.028, 7.744, 19.89], [3.903, 0.841, 20.667], [5.525, 9.846, 21.248], [5.648, 9.739, 23.35], [9.152, 4.489, 23.351], [7.116, 6.023, 20.762], [5.237, 6.916, 20.265], [9.143, 5.1, 21.091], [8.996, 6.289, 16.074], [5.584, 1.871, 20.811], [2.146, 3.047, 24.88], [5.762, 8.168, 17.554], [3.899, 3.373, 23.063], [2.517, 7.782, 15.322], [2.128, 4.662, 21.305], [3.922, 5.341, 20.613], [1.504, 5.766, 16.623], [9.147, 0.608, 24.817], [3.899, 8.622, 23.064], [0.398, 0.641, 22.866], [9.287, 4.835, 17.357], [9.31, 2.342, 20.865], [7.397, 5.901, 22.869], [1.333, 0.467, 16.758], [9.022, 9.083, 19.29], [9.149, 3.05, 24.877], [5.646, 5.86, 24.822], [3.836, 9.52, 19.222], [7.399, 1.904, 24.446], [0.606, 5.879, 20.706], [7.398, 8.622, 23.063], [2.147, 0.605, 24.816], [3.897, 1.9, 24.448], [8.92, 3.85, 19.328], [2.082, 9.85, 21.232], [7.649, 7.874, 20.145], [0.052, 6.368, 11.913], [7.398, 5.048, 19.155], [1.512, 7.298, 16.313], [6.99, 8.315, 16.622], [9.41, 0.035, 17.581], [0.671, 10.374, 19.159], [1.492, 6.005, 11.404], [2.659, 3.209, 17.179], [10.224, 2.961, 15.813], [7.16, 7.106, 15.642], [3.656, 9.899, 16.378], [1.775, 8.098, 17.632], [0.028, 7.556, 15.895], [8.033, 2.613, 12.227], [6.862, 9.647, 15.922], [0.163, 2.126, 18.336], [3.771, 1.59, 18.706], [7.423, 1.638, 16.567], [6.92, 3.69, 11.976], [5.143, 2.802, 17.043], [3.974, 2.944, 17.982], [8.303, 8.073, 17.475], [2.376, 5.371, 12.365], [0.292, 0.66, 17.794], [4.626, 3.456, 12.885]]}, "structure_after_r2SCAN": {"cell_angstrom": [10.5, 10.5, 30.0], "elements": "O O O O O O Si O O O O Si O Si O O O O O O Si Si O O O Si O O Si Si O O Si O O O Si Si O O O Si O Si O Si O O O O O Si Si Si O O Si Si O Si O Si O Si O O O Si O O O Si O Hf Hf O O Hf O Hf Hf O O Hf O O Hf O O O O O Hf Hf Hf O O O O O O Hf O Hf O O O Hf O Hf O Hf Hf Hf O O Hf O O O O O O Hf O O O O O O O O Hf O O O Hf Hf O O Hf Hf O O O O P P O O P O O O Ba O O P O O O Ba O O P O O P O", "tags": "0111001010010010101010111001010000101100101101000110011100100100110111011222112211222222211111112221222212221112211111212111122211211221212221111111111111111111111111111", "positions_angstrom": [[5.513, 0.102, 5.432], [9.926, 0.566, 9.764], [9.226, 4.939, 14.491], [6.22, 7.13, 10.212], [1.048, 9.253, 6.195], [4.401, 6.578, 8.32], [4.326, 3.476, 9.558], [0.268, 1.223, 5.391], [4.98, 0.632, 12.428], [9.171, 1.807, 7.377], [7.974, 6.078, 5.263], [4.118, 2.006, 12.197], [6.774, 4.021, 6.241], [9.333, 6.546, 8.004], [7.443, 1.047, 12.082], [2.059, 8.61, 8.509], [9.893, 8.878, 11.185], [5.366, 3.629, 8.323], [9.37, 6.769, 9.603], [2.837, 3.448, 8.882], [5.095, 7.715, 9.236], [8.251, 4.642, 6.041], [4.772, 4.672, 10.577], [8.153, 7.075, 11.967], [8.383, 2.622, 13.654], [6.03, 10.327, 8.446], [4.247, 4.987, 6.278], [6.298, 0.088, 10.016], [10.263, 1.562, 8.529], [2.468, 8.653, 10.044], [8.074, 7.434, 7.45], [4.642, 2.486, 6.024], [9.298, 1.867, 5.757], [9.106, 3.44, 5.319], [0.276, 0.716, 12.297], [2.879, 0.58, 5.931], [6.246, -0.011, 11.64], [9.719, 3.419, 14.299], [4.71, 0.629, 7.905], [7.489, 8.835, 5.336], [2.699, 1.667, 12.907], [4.408, 0.924, 6.315], [1.987, 7.338, 10.834], [1.191, 2.068, 12.423], [7.22, 0.104, 7.392], [5.502, 4.503, 12.021], [5.75, 8.758, 8.209], [9.016, 5.047, 7.43], [2.831, 7.26, 6.375], [1.531, 2.664, 10.977], [1.754, 9.94, 10.675], [1.318, 0.357, 6.311], [1.547, 7.996, 7.102], [1.44, 3.591, 9.694], [1.226, 5.161, 10.077], [0.48, 3.181, 13.321], [7.268, 7.373, 6.016], [4.265, 6.544, 6.698], [6.344, 8.923, 12.131], [5.257, 3.793, 6.71], [1.049, 0.831, 7.848], [6.577, 7.314, 11.778], [5.643, 7.14, 6.056], [7.098, 10.354, 5.78], [4.306, 2.189, 10.573], [4.072, 8.597, 10.16], [0.276, 7.023, 7.384], [0.181, 10.282, 10.974], [5.838, 6.031, 12.524], [0.204, 3.086, 8.84], [8.124, 0.929, 5.119], [9.493, 7.306, 11.124], [3.804, 3.815, 18.927], [0.132, 1.55, 24.375], [0.133, 6.805, 24.373], [5.385, 2.704, 24.796], [0.225, 4.261, 19.112], [0.642, 3.638, 17.197], [8.887, 7.955, 24.798], [8.884, 9.39, 23.269], [0.21, 0.801, 20.822], [8.929, 9.824, 20.936], [1.878, 7.953, 24.799], [7.132, 6.807, 24.378], [7.132, 0.301, 22.788], [3.632, 0.301, 22.786], [1.883, 4.139, 23.276], [5.383, 7.954, 24.805], [8.883, 5.513, 24.746], [5.413, 4.312, 21.233], [7.479, 1.976, 18.868], [2.211, 6.536, 20.218], [5.482, 8.394, 19.545], [1.748, 8.306, 19.548], [7.169, 0.837, 20.524], [6.935, 9.852, 19.097], [7.136, 3.027, 22.981], [3.633, 5.552, 22.791], [0.136, 5.544, 22.793], [9.118, 2.765, 11.199], [0.134, 3.018, 22.984], [3.632, 6.803, 24.377], [5.38, 0.263, 24.743], [1.882, 9.388, 23.268], [1.96, 1.583, 20.791], [0.133, 8.268, 22.975], [1.886, 5.511, 24.747], [5.384, 4.144, 23.272], [-0.223, 7.404, 19.772], [3.663, 0.493, 20.586], [5.25, 9.471, 21.178], [5.382, 9.392, 23.274], [8.887, 4.142, 23.275], [6.861, 5.663, 20.679], [4.99, 6.56, 20.17], [8.888, 4.741, 21.015], [8.726, 6.003, 16.087], [5.348, 1.503, 20.764], [1.881, 2.7, 24.804], [5.462, 7.823, 17.476], [3.633, 3.026, 22.987], [2.211, 7.477, 15.199], [1.866, 4.318, 21.225], [3.666, 5.013, 20.556], [1.349, 5.426, 16.542], [8.882, 0.26, 24.742], [3.634, 8.275, 22.988], [0.132, 0.294, 22.79], [9.06, 4.501, 17.279], [9.072, 1.992, 20.792], [7.132, 5.553, 22.794], [1.054, 0.131, 16.651], [8.751, 8.734, 19.214], [8.883, 2.702, 24.801], [5.381, 5.512, 24.746], [3.577, 9.192, 19.159], [7.133, 1.557, 24.371], [0.355, 5.543, 20.64], [7.132, 8.275, 22.987], [1.882, 0.258, 24.74], [3.632, 1.553, 24.372], [8.683, 3.504, 19.252], [1.793, 9.517, 21.157], [7.395, 7.522, 20.064], [0.075, 6.362, 11.915], [7.162, 4.705, 19.065], [1.304, 6.957, 16.262], [6.678, 7.973, 16.535], [9.146, -0.293, 17.501], [0.43, 10.046, 19.054], [1.502, 5.975, 11.401], [2.449, 2.845, 17.114], [10.112, 2.726, 15.688], [6.862, 6.763, 15.572], [3.408, 9.54, 16.364], [1.68, 7.727, 17.573], [-0.211, 7.236, 16.003], [8.011, 2.527, 12.117], [6.541, 9.308, 15.842], [-0.103, 1.804, 18.22], [3.616, 1.27, 18.623], [7.188, 1.32, 16.473], [6.899, 3.605, 11.86], [4.943, 2.541, 16.963], [3.778, 2.632, 17.908], [7.995, 7.756, 17.392], [2.386, 5.325, 12.351], [0.031, 0.331, 17.702], [4.653, 3.402, 12.887]]}, "run_times": ["melt and quench of 2 cells with the learned potential PET-MAD, 64 runs (169 atoms): 2,009 to 7,471 s each on 4 vCPUs (AMD EPYC, Intel Xeon).", "r²SCAN relaxation, 128 runs (169 atoms): 152 to 1,384 s each on 16 vCPUs (AMD EPYC, Intel Xeon).", "HSE06 single point, 4 runs (169 atoms): 619 to 763 s each on 16 vCPUs (AMD EPYC)."]}